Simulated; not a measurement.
{"formula": "MgV4AlC2", "space_group": "P-6m2", "property": "relaxed structure and formation energy", "method": {"name": "r²SCAN", "program": "dft", "known_error": "On alloys and other crystals with few anions or none in our tests, it missed measured formation enthalpies by 0.05 eV per atom and volumes by 1.5% on average. Its competing phases and elements may have used any of our builds. Put on one zero, their energies agreed within 0.13 meV per atom in nine of ten, but about one magnetic run in fifty ended in another state."}, "notes": ["A learned potential took the relaxation's first steps, and DFT finished it. No distortion of lower symmetry was looked for, except any that an order of spins or orbitals brings, so the crystal may be unstable against one.", "The hull is built from a list of measured and predicted phases of these elements, in the same method. Most of those were relaxed by a learned potential and then loosely by DFT, which in a few left the potential's cell as it was.", "In our tests the cohesive energies of 22 transition metals missed by 0.4 eV per atom on average, and a compound carries its elements' errors in proportion.", "The states at the Fermi level are averaged over about 0.1 eV.", "A label such as V1 counts that element's sites, in the structure's order.", "The formation energy is relative to hcp Mg, bcc V, fcc Al and graphite.", "Our list of phases has no other structure of this formula, so none was compared."], "values": {"formation_energy_eV_per_atom": -0.44, "energy_above_hull_meV_per_atom": 70, "cohesive_energy_eV_per_atom": 5.34, "band_gap_eV": 0.0, "states_at_fermi_level_per_eV_per_atom": 0.6, "unenhanced_sommerfeld_coefficient_mJ_per_K2_per_mol_of_atoms": 1.41, "density_g_per_cm3": 4.63, "volume_Å3_per_atom": 12.51, "magnetic_order": "none", "dimensions_of_bonding": 3, "is_polar": false, "nearest_neighbours_Å": {"V–C": 1.99, "V–Al": 2.74, "Mg–Mg": 2.92}, "neighbours": {"Mg": "6 Mg at 2.92 Å and 6 V at 2.96 Å [anticuboctahedron]", "V1": "3 C at 2.03 Å, 3 Al at 2.74 Å and 9 V (3 at 2.76 and 6 at 2.92 Å)", "V2": "3 C at 1.99 Å, 9 V (3 at 2.76 and 6 at 2.92 Å) and 3 Mg at 2.96 Å", "Al": "6 V at 2.74 Å and 6 Al at 2.92 Å [anticuboctahedron]", "C": "6 V (3 at 1.99 and 3 at 2.03 Å) [CV₆ octahedron, angles 87 to 94°]"}, "lowest_mixture_of_other_formulas": [{"formula": "V2AlC", "space_group": "P6_3/mmc", "share_of_atoms": 0.5, "formation_energy_eV_per_atom": -0.59, "structure_is_from": "the Materials Project"}, {"formula": "V2C", "space_group": "Pnma", "share_of_atoms": 0.375, "formation_energy_eV_per_atom": -0.572, "structure_is_by_analogy": true}, {"formula": "Mg", "share_of_atoms": 0.125}], "energy_above_that_mixture_meV_per_atom": 70}, "structure": {"cell": {"a": 2.918, "c": 13.565}, "sites": [["Mg", "1a", 0, 0, 0], ["V", "2g", 0, 0, 0.3412], ["V", "2h", "1/3", "2/3", 0.1798], ["Al", "1d", "1/3", "2/3", 0.5], ["C", "2i", "2/3", "1/3", 0.2583]], "relaxed_in": "r²SCAN", "before_relaxation": {"source": "a calculated one from the Open Quantum Materials Database", "space_group": "P-6m2", "cell": {"a": 2.936, "c": 13.531}, "sites": [["Mg", "1a", 0, 0, 0], ["V", "2g", 0, 0, 0.3411], ["V", "2h", "1/3", "2/3", 0.1801], ["Al", "1d", "1/3", "2/3", 0.5], ["C", "2i", "2/3", "1/3", 0.2588]]}}, "notes_on_the_results": {"notes": ["Through its 3 C, each V shares edges with 3 V, and corners with 9 V (V–C–V 92 to 179°). That count leaves out Mg and Al.", "The V₂C in the mixture lies 9 meV per atom below a measured form, which is in space group Pbcn (COD 1533881).", "No lower state came from starting with parallel or opposed spins."]}, "run_times": {"relaxation_and_ground_state": ["The learned potential PET-OMat, first guess at the structure, which DFT may not use (8 atoms): 7 s on 4 vCPUs (Intel Xeon).", "r²SCAN single point, 12 runs: from 7 s (8 atoms, 432 k-points, light settings) to 34 s (16 atoms, 288 k-points, spin-polarised, light settings) on 4 vCPUs (AMD EPYC), summing to 2.9 min.", "r²SCAN single point, 4 runs (16 atoms, spin-polarised, light settings): from 12 s (216 k-points) to 37 s (288 k-points) on 16 vCPUs (AMD EPYC), summing to 81 s.", "r²SCAN relaxation (8 atoms, 507 k-points, 5 steps): 13 s on 4 vCPUs (AMD EPYC).", "r²SCAN single point with band energies (8 atoms, 588 k-points, bands at 174 k-points): 17 s on 4 vCPUs (AMD EPYC).", "Together these used 36 vCPU-minutes."]}}